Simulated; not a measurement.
{"formula": "CsBeCrTe3", "space_group": "Cmcm", "property": "a calculation that gave no result", "of": {"calculation": "magnetocrystalline anisotropy", "settings": {"functional": "r2SCAN", "self-consistent": false}}, "method": {"name": "magnetocrystalline anisotropy, for the crystal as relaxed in r²SCAN+rVV10", "program": "dft"}, "notes": ["The remaining notes are on the crystal's structure and ground state.", "r²SCAN+rVV10 can give a metal moments that are too large, or that the real one lacks, and can choose the wrong order."], "caution": "The crystal's structure or ground state is in some doubt; see the notes after the results.", "structure": {"cell": {"a": 4.028, "b": 16.721, "c": 10.77}, "sites": [["Cs", "4c", 0, 0.2553, 0.25], ["Be", "4c", 0, 0.5375, 0.25], ["Cr", "4a", 0, 0, 0], ["Te", "4c", 0, 0.9488, 0.25], ["Te", "8f", 0, 0.3912, 0.5525]], "relaxed_in": "r²SCAN+rVV10", "starting_structure": "a calculated one from the Open Quantum Materials Database"}, "ground_state": {"method": "r²SCAN+rVV10", "program": "dft", "energy_above_hull_meV_per_atom": 15, "magnetic_order": "ferromagnetic", "kind_of_order_is_decided_in_this_method": false}, "notes_on_the_results": {"notes": ["The anisotropy is not settled, since spin–orbit coupling cants the spins or mixes the levels too strongly for second variation to hold. Second variation gives K = 1.61 MJ/m³, which isn't given as a value. Spin–orbit coupling is added to the collinear state by second variation. In r²SCAN the spin moments within atomic spheres are Cr 3.26, Te1 −0.07, Te2 −0.08 μB. The net spin moment gives μ₀M = 0.19 T. The finest k-mesh has 2,916 points, with 197 empty bands and a smearing of 0.1 eV.", "The remaining notes are on the crystal's structure and ground state.", "The magnetic order is undecided, since the lowest states are too close to rank with confidence."]}, "run_times": {"this_calculation": ["r²SCAN single point with force-theorem magnetic anisotropy, 3 runs (12 atoms, 108 k-points, spin-polarised): from 95 s to 15 min (2,916-point k-mesh for the non-self-consistent bands) on 16 vCPUs (Intel Xeon), summing to 22 min.", "pymatgen, Ewald sums of magnetic dipoles: 1 s on 4 vCPUs (Intel Xeon).", "Together these used 5.9 vCPU-hours."]}}